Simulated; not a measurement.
{"formula": "NiPd2Pt", "space_group": "P4/mmm", "property": "orbital make-up of the electronic states", "method": {"name": "r²SCAN, with Löwdin's projections of the states", "program": "our DFT code", "known_error": "In our tests on 61 crystals, our DFT code and VASP agreed within 0.05 eV on a centre and 1 point on a share nine times in ten, but another choice of orbitals often changes a share by 10 to 60% of itself, and typically moves a centre by 0.1 eV, or by 0.3 for an early metal's d and 0.7 for a metal's p."}, "notes": ["Our DFT code projects the states on free atoms' orbitals, made orthogonal by Löwdin's method, and our own script averages over energy, so counts and shares are approximate.", "A shell's centre is the mean energy of the middle 80% of its filled states, over all its element's atoms, and its marks are the means around their 10% and 90% points. Its count includes its share of the bonds, so a formally empty shell has one too.", "Energies are from the Fermi level, and states are counted down to −12 eV. A shell may have gaps between its marks, so its centre is a mean and needn't be a level. Weight in a distant band can pull a mark far out, and the centre too.", "Densities of states are of both spins, and are converged to about 5%, except beside narrow peaks and in dips. Those at the Fermi level are averaged over about 0.1 eV, so beside a steep edge they take in its tail.", "The rest of the states lies in shells that aren't named, such as most elements' outer s, or in no orbital, as between the atoms. Most metals' empty p shells aren't projected on, so their neighbours' counts and shares take in part of that weight.", "These states are calculated without spin–orbit coupling, which would split Pt 5d.", "The remaining notes are on the crystal's structure and ground state.", "r²SCAN can give a metal moments that are too large, or that the real one lacks, and can choose the wrong order."], "caution": "The crystal's structure or ground state is in some doubt; see the notes after the results.", "structure": {"cell": {"a": 2.744, "c": 7.448}, "sites": [["Ni", "1a", 0, 0, 0], ["Pd", "2h", 0.5, 0.5, 0.2271], ["Pt", "1b", 0, 0, 0.5]], "relaxed_in": "r²SCAN", "starting_structure": "a calculated one from the Alexandria database"}, "values": {"filled_shells": {"Ni 3d": {"electrons_per_atom": 8.7, "centre_eV": -2.17, "lower_mark_eV": -4.3, "upper_mark_eV": -0.6}, "Pd 4d": {"electrons_per_atom": 9.3, "centre_eV": -3.03, "lower_mark_eV": -5.2, "upper_mark_eV": -0.8}, "Pt 5d": {"electrons_per_atom": 9.0, "centre_eV": -2.89, "lower_mark_eV": -5.4, "upper_mark_eV": -0.5}}, "states_at_the_fermi_level_per_eV_per_atom": 0.78, "mean_states_per_eV_per_atom_in_ranges_from_the_fermi_level": {"−1.5 to 0 eV": 1.65, "−0.3 to 0 eV": 0.94, "0 to 0.3 eV": 0.89, "0 to 1.5 eV": 0.55}, "shares_at_the_fermi_level_percent": {"Pd 4d": 39, "Ni 3d": 28, "Pt 5d": 22, "the rest": 11}, "states_at_the_fermi_level_per_eV_per_atom_of_its_element": {"Ni 3d": 0.88, "Pd 4d": 0.62, "Pt 5d": 0.68}}, "ground_state": {"method": "r²SCAN", "program": "our DFT code", "energy_above_hull_meV_per_atom": 42, "magnetic_order": "ferromagnetic"}, "notes_on_the_results": {"notes": ["Within 1.5 eV of the Fermi level the density of states, per eV and atom and averaged over about 0.1 eV, is highest (1.98) at −1.20 eV. Within 1.5 eV of the Fermi level it is lowest (0.24) at the upper end of that range.", "The remaining notes are on the crystal's structure and ground state.", "The crystal lies 42 meV per atom above another structure of this formula, one built by analogy with a form of CoPd₂Pt, in space group P4mm."]}, "run_times": {"this_property": ["Our DFT code, r²SCAN single point with density of states (4 atoms, 845 k-points, 5,184-point k-mesh for the density of states, spin-polarised): 68 s on 4 vCPUs (Intel Xeon)."]}}